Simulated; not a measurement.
{"formula": "Pd2Se", "space_group": "C2/c", "property": "Bader charges", "method": {"name": "r²SCAN, with Bader's analysis of the density", "program": "our DFT code", "known_error": "In our tests on over 100 crystals, our DFT code's and VASP's mean charges of an element differed by 0.01 e in the median, and by about 0.3 e at most, in perchlorates, where our DFT code's match a calculation with all the electrons."}, "notes": ["A Bader charge is not an oxidation state: in a salt it's usually smaller, and in an alloy it also counts how the atoms share the space.", "Our own script averages the atoms' charges, and gives any maximum of the density on a bond between two like atoms of a non-metal or metalloid to those atoms.", "Electrons between the atoms, as in an electride, count as an atom's unless the density has a maximum there."], "values": {"mean_charges_e": {"Pd": 0.07, "Se": -0.14}, "mean_basin_volumes_Å3": {"Pd": 15.9, "Se": 17.7}}, "structure": {"cell": {"a": 5.865, "b": 9.581, "c": 3.728, "beta": 108.93}, "sites": [["Pd", "8f", 0.1852, 0.11, 0.0913], ["Se", "4e", 0, 0.3345, 0.25]], "relaxed_in": "r²SCAN", "starting_structure": "a calculated one from the Alexandria database"}, "ground_state": {"method": "r²SCAN", "program": "our DFT code", "energy_above_hull_meV_per_atom": 103, "magnetic_order": "none"}, "run_times": {"this_property": ["Our DFT code, r²SCAN single point with Bader charges (6 atoms, 900 k-points): 39 s on 4 vCPUs (AMD EPYC)."]}}